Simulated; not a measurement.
{"formula": "Ni2SbTe", "space_group": "Pbcm", "property": "optical response and colour of a metal", "method": {"name": "r²SCAN", "program": "dft", "known_error": "In our tests on 21 metals, its reflectance near 633 nm missed the measured one by 4 percentage points in the median, but by 19 to 28 in copper, TiN and AuAl₂, and in an earlier test by 38 in VN."}, "notes": ["The spectrum is that of independent particles, without local fields or spin–orbit coupling. The free electrons' damping isn't calculated, but taken as 0.1 eV. The transitions between bands are smeared by 0.1 eV, and their lifetimes, which would smooth peaks and dips, are left out.", "A reflectance is a flat surface's at normal incidence, and the colour is that of its mirror reflection in daylight. They and ε are means over polarisations. The film is free-standing and has that mean ε, and the sunlight is AM1.5G. The sphere is far smaller than the wavelength, and a value for a range is a mean over photon energy. The dip is the lowest clear local minimum from 390 to 750 nm, and its place is only rough.", "The lowest plasmon is taken as the first energy at which ε₁ rises through zero with an ε₂ under 2, or under 5 if that zero is sharp. The strongest peak of energy loss can lie far higher. Over 8 eV ε₁ often grazes zero, so the plasmon can be many eV wide, and another zero could have counted. Its energy hasn't been tested against measurement."], "values": {"unscreened_plasma_energy_of_free_electrons_eV": 4.38, "least_unscreened_plasma_energy_over_polarisations_eV": 4.13, "polarisation_of_plasmon_and_onset": "along c", "lowest_plasmon_eV": 17.97, "interband_onset_eV": null, "reflectance_percent": {"450 nm": 38, "550 nm": 58, "633 nm": 67, "650 nm": 69}, "permittivity_at_633_nm": {"ε1": -9.8, "ε2": 13}, "dip_in_reflectance": {"wavelength_nm": 430, "reflectance_percent": 37}, "interband_ε2": {"0.5 eV": 140, "0.75 eV": 68, "1 eV": 42, "1.25 eV": 28, "1.5 eV": 19, "2 eV": 12, "3 eV": 10, "5 eV": 8.3}, "plasmonic_quality_−ε1/ε2_at_633_nm": 0.77, "colour_CIELAB": {"L*": 81, "a*": 1, "b*": 20, "C*": 20}, "sunlight_absorbed_by_an_opaque_piece_percent": 33, "daylight_through_a_10_nm_film_percent": 36, "width_of_hyperbolic_range_eV": 0.0, "absorption_of_a_small_sphere_in_water_um2_per_um3": {"400 to 700 nm": 22, "700 to 1350 nm": 3.8}, "mean_interband_ε2_from_800_to_2500_nm": 52}, "structure": {"cell": {"a": 7.967, "b": 6.852, "c": 5.19}, "sites": [["Ni", "4c", 0.1255, 0.25, 0], ["Ni", "4c", 0.6291, 0.25, 0], ["Sb", "4d", 0.1205, 0.5862, 0.25], ["Te", "4d", 0.372, 0.0801, 0.25]], "relaxed_in": "r²SCAN", "starting_structure": "a calculated one from the Alexandria database"}, "ground_state": {"method": "r²SCAN", "program": "dft", "energy_above_hull_meV_per_atom": 43, "magnetic_order": "none"}, "notes_on_the_results": {"notes": ["The free electrons' plasma energy is 4.38 eV (4.3 along a, 4.1 along b and 4.6 along c). The plasmon is given for light polarised along c, where the crystal conducts best. That polarisation's ε₁ first rises through zero at 2.53 eV, but with an ε₂ of 5.0 that is too damped to count as a plasmon. With such a loss a zero counts only if its width is under a fifth of its energy, and this one's width is 0.66 eV. The lowest zero that is sharp, or has little loss, is the plasmon at 17.97 eV.", "Up to 8 eV, the mean ε₂ of the transitions between bands has a local peak of 14 at 3.5 eV. For light polarised along c, the ε₂ of the transitions between bands is already over 1 at 0.3 eV, the lowest energy that is looked at, so no onset is given. A clear window, in which it stays under 1 just above the plasmon, is looked for only where the plasmon lies under 5 eV.", "At 633 nm, by axis, ε is −8.8 + 16i along a, −9.2 + 15i along b and −11 + 7.3i along c. Depending on the polarisation, it reflects 63% along a, 64% along b and 75% along c, a contrast of 12 points.", "Between 0.5 and 5 eV, a small sphere of it in water absorbs with its most prominent peak at 2.40 eV, where its cross-section for each volume is 30 μm² per μm³ and ε is −2.1 + 4.9i for the polarisation that absorbs most. By 5 eV that cross-section has risen further, to 64. The sphere's plasmon needs ε₁ near −3.5 and a small ε₂.", "From 3.32 eV to 3.89 eV, ε₁ is negative for one polarisation and positive for another, and that is the widest of several such stretches. But to count as hyperbolic it has to be larger in size than ε₂ in both, and no such range is 0.05 eV wide. Within that stretch it comes nearest at 3.70 eV, where ε is −2.5 + 12i along a, −2.8 + 13i along b and 3.4 + 16i along c."]}, "run_times": {"this_property": ["r²SCAN single point with independent-particle optics (16 atoms, 224 k-points, 112-point k-mesh for the optics, 260 bands, k·p interpolation between the k-points): 1.8 min on 16 vCPUs (AMD EPYC)."]}}